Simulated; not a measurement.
{"formula": "K3HfS3", "space_group": "C2/m", "property": "electric field gradients and quadrupole couplings", "method": {"name": "r²SCAN+rVV10", "program": "dft", "known_error": "In our tests on 74 crystals, 83 quadrupole couplings of various elements lay typically 10% from the measured ones, and within 25% four times in five, though small ones can be far off."}, "notes": ["The gradients are for atoms at rest. Vzz is the tensor's principal value of largest size. A coupling is the size of eQVzz/h, for the isotope's tabulated quadrupole moment Q (Stone, IAEA, INDC(NDS)-0833, 2021). A site's number counts its element's sites in the structure's order.", "Spin–orbit coupling is left out, which can move the gradients at and beside Hf. In our tests it moved some heavy elements' by next to nothing, and Bi's in Bi₂Se₃ by over half."], "caution": "Some of these results are doubtful; see the notes after them.", "values": {"sites": {"K1": {"Vzz_1e21_V_per_m2": -0.27, "asymmetry": 0.92, "Vzz_axis": "along b", "isotope": "39K", "quadrupole_coupling_size_MHz": 0.392, "highest_NQR_line_MHz": 0.222}, "K2": {"Vzz_1e21_V_per_m2": -1.71, "asymmetry": 0.47, "Vzz_axis": "at 25° to its shortest bond (to S)", "isotope": "39K", "quadrupole_coupling_size_MHz": 2.5, "highest_NQR_line_MHz": 1.29}, "K3": {"Vzz_1e21_V_per_m2": -1.77, "asymmetry": 0.26, "Vzz_axis": "at 39° to its shortest bond (to S)", "isotope": "39K", "quadrupole_coupling_size_MHz": 2.58, "highest_NQR_line_MHz": 1.31}, "Hf": {"Vzz_1e21_V_per_m2": -14.3, "asymmetry": 0.08, "isotope": "177Hf", "quadrupole_coupling_size_MHz": 1164, "highest_NQR_line_MHz": 249}, "S1": {"Vzz_1e21_V_per_m2": -2.38, "asymmetry": 0.26, "isotope": "33S", "quadrupole_coupling_size_MHz": 3.99, "highest_NQR_line_MHz": 2.02}, "S2": {"Vzz_1e21_V_per_m2": -2.35, "asymmetry": 0.21, "isotope": "33S", "quadrupole_coupling_size_MHz": 3.95, "highest_NQR_line_MHz": 1.99}}}, "structure": {"cell": {"a": 8.639, "b": 12.892, "c": 7.609, "beta": 101.01}, "sites": [["K", "4g", 0, 0.1716, 0], ["K", "4h", 0, 0.2638, 0.5], ["K", "4i", 0.3888, 0, 0.1508], ["Hf", "4i", 0.1742, 0, 0.64], ["S", "4i", 0.097, 0, 0.3078], ["S", "8j", 0.2004, 0.3487, 0.2202]], "relaxed_in": "r²SCAN+rVV10", "starting_structure": "a calculated one from the Alexandria database"}, "ground_state": {"method": "r²SCAN+rVV10", "program": "dft", "energy_above_hull_meV_per_atom": 62, "magnetic_order": "none"}, "notes_on_the_results": {"notes": ["Where the asymmetry is near 1, Vzz's sign and axis say little.", "The remaining notes are on the crystal's structure and ground state.", "At its size, the gap in r²SCAN+rVV10 is typically 20 to 40% too narrow, by our tests, and can be under half the real one."]}, "run_times": {"this_property": ["r²SCAN+rVV10 single point with electric field gradients (14 atoms, 96 k-points): 33 s on 16 vCPUs (Intel Xeon)."]}}